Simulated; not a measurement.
{"fragment": "NH2", "formula": "H2N", "covered_by": "C2H5*, 8 in the cell, or 5.9 a nm²", "face": "Ru(10-15)", "about": "Part of a network of reactions for the thermal atomic layer deposition of Ru on itself. The slab was cut from the crystal at rev-vdW-DF2's lattice (a = 2.711, c = 4.276 Å), and is 7.2 Å thick, with its lowest 50% of atoms held. It has narrow (0001) terraces, between steps of both close-packed sorts. In rev-vdW-DF2's tests of this slab with Cl, CO and an adatom, a finer k-mesh than the energies' moved an energy of adsorption by up to 0.01 eV (0.6%), a wider cell (where the site was the same) by 0.01 eV (0.6%), and more held layers by 0.13 eV (7.0%), where the percentages are of those energies' mean size.", "method": "Plane-wave PAW DFT in our DFT code. rev-vdW-DF2 made the structures and vibrations, from starts that learned potentials proposed, and r²SCAN+rVV10, optB88-vdW and RPBE are single points on those structures. optB88-vdW is close kin to rev-vdW-DF2, so their agreement shows little. RPBE has no dispersion, so it binds large fragments too weakly, to the slab and to each other. A star marks what is adsorbed. Energies are electronic, with no zero-point energy unless they say so. PET-MAD ran with D3 dispersion. The slab is Ru80, with its lowest 40 atoms held, in a cell of 1.35 nm² by 25 Å, with a dipole correction. Its k-mesh is 2×2 shifted for structures and 3×3 for energies, which are extrapolated from a Gaussian smearing of 0.2 eV. Each energy had a search for lower electronic states. rev-vdW-DF2's also tested for a magnet, and the other methods have spin only where it found one. In a bond or a structure the slab's atoms are marked (s) and the layer's (l), and z is from the slab's highest atom under the layer alone. Atoms count as bonded within 1.22 times the sum of their covalent radii plus 0.1 Å, and hollows of different stacking aren't told apart. Wavenumbers are with the slab held still, so by the reduced mass the stretch of a bond to one of its atoms is too low, by up to about half where that atom is much the lighter. The layer is held still too, so the stretch of a heavy atom's bond to one of its light atoms can be several times too low. The layer's copies are spectators, and whatever the equation names is added to them. Every structure has that same count, which stay whole on the slab but are arranged anew, and its energy is taken against the layer alone, as its own search arranged it, which needn't be the lowest way. What is added can squeeze the spectators into the rest of a small cell, which can cost more than on a wide face at this coverage. Only a metal atom that is added, bare or in a complex, may bond to spectators, and not if one of its ligands is their like. Any other bond to one counts as another species, and so as another step. Whether such a layer would form, or last at a process's temperature, isn't tested here.", "the_layer_alone_in_rev-vdW-DF2": {"copies_by_their_bonds": {"C to 2 Ru; H to 1 Ru": 3, "C to 1 Ru": 2, "C to 3 Ru; H to 1 Ru (×2)": 1, "C to 2 Ru": 1, "C to 3 Ru": 1}}, "known_errors": ["Against 9 binding energies of H, O and small molecules on Ru, Rh and Ir, derived from measurements, the mean absolute error was 0.33 eV (29% of the mean size) in rev-vdW-DF2, 0.49 (43%) in r²SCAN+rVV10, 0.33 (29%) in optB88-vdW and 0.29 (25%) in RPBE. In rev-vdW-DF2, all of them were too strong. RPBE's error is mostly that of NH₃ and two alkanes, which it binds too weakly or not at all. In rev-vdW-DF2, 7 differences between them of over 0.2 eV (0.61 on average) were 25% off, and 100% had the right sign. So rev-vdW-DF2 missed our pass mark (0.2 eV and 25%, with differences under 50% off and 85% right in sign). Trends between faces are barely tested. No measured case had a halogen, a precursor or a large ligand, or was on Mo or a compound.", "That check is of clean faces. Among spectators only two values were checked, water's binding among O on Ru and CO's barrier to burning among O on Rh (with 0.44 of a layer, against the measured 0.5), and the mean absolute error was 0.18 eV (20% of the mean size) in rev-vdW-DF2, 0.33 (37%) in r²SCAN+rVV10, 0.18 (21%) in optB88-vdW and 0.27 (30%) in RPBE. These are too few for a pass.", "A lower arrangement may exist. A fragment that is no step's reactant has seldom had such a start.", "Of 161 random states and tops on covered faces, a search twice as long from another seed found one lower by over 0.1 eV for 29 (18%), by 1.12 eV at most, and only a higher one for 25. It found one for 1 of the 2 that had none.", "In 14 random cases with no spin in the narrower cells, VASP's r²SCAN+rVV10 gave the saddles' heights over their two ends within 0.008 eV of this program's on average (1.0% of their mean size), and 0.04 eV at worst."], "search": "The learned potential PET-MAD relaxed 64 starts, and then 32 changes to the lowest. Some were set aside, as a spectator broke up (15 starts). Another learned potential relaxed the lowest again. DFT relaxed 5 of the proposed structures.", "reaction": "NH3(g) → NH2* + 0.5 H2(g)", "its_energy_eV": {"covered": {"rev-vdW-DF2": -0.67, "r²SCAN+rVV10": -0.75, "optB88-vdW": -0.63, "RPBE": 0.15, "range": "0.90 eV, 164% of their mean size (0.12 eV without RPBE)", "signs": "differ, but only by RPBE's"}, "clean": {"rev-vdW-DF2": -1.28, "r²SCAN+rVV10": -1.37, "optB88-vdW": -1.29, "RPBE": -0.83}}, "rise_from_the_clean_face_eV": {"rev-vdW-DF2": 0.61, "r²SCAN+rVV10": 0.61, "optB88-vdW": 0.66, "RPBE": 0.98, "range": "0.37 eV, 52% of their mean size (0.05 eV without RPBE)", "signs": "agree"}, "in_rev-vdW-DF2": {"bonded": "N to 2 Ru", "bonded_on_the_clean_face": "N to 2 Ru", "bonds_to_the_slab_Å": {"N1–Ru(s)": [2.05, 2.06]}, "own_bonds_Å": {"N1–H2": 1.02, "N1–H3": 1.02}, "bader_charge_e": -0.31, "bader_charges_e": {"N1": -1.03, "H2": 0.35, "H3": 0.37}, "work_function_eV": {"the_layer_alone": 3.86, "with_it": 3.65}, "wavenumbers_cm-1": "177 453 498 627 747 856 1466 3330 3426", "to_the_nearest_spectators_Å": ["H3–H(l) 2.13", "H2–C(l) 2.47", "N1–C(l) 2.84"], "structure_Å": "N1 0.00 0.00 1.28; H2 0.49 0.05 2.17; H3 -1.00 -0.14 1.45; Ru(s) 0.40 1.44 -0.12; Ru(s) 0.63 -1.45 -0.05; H(l) -1.69 1.83 1.86; C(l) 1.86 2.06 2.62; C(l) 1.20 -2.52 1.75"}, "run_times": ["a search for a fragment's layers with the learned potential PET-MAD (178 atoms): 8,970 s on 16 vCPUs (AMD EPYC).", "anneals by molecular dynamics, and relaxations with a learned potential, and not DFT (136 atoms): 132 s on one shared H100.", "relaxations with a learned potential, and not DFT, 2 runs (136 to 139 atoms): 3 s each on one shared H100.", "rev-vdW-DF2 relaxation of a slab in our DFT code, 10 runs (136 to 139 atoms): 190 to 890 s each on 16 vCPUs (AMD EPYC, Intel Xeon).", "rev-vdW-DF2 single point on a slab in our DFT code, with a search for lower electronic states, 3 runs (136 to 139 atoms): 41 to 690 s each on 16 vCPUs (AMD EPYC, Intel Xeon).", "a search for a fragment's poses with the learned potential PET-MAD (83 atoms): 108 s on 16 vCPUs (Intel Xeon).", "a search for a fragment's poses among spectators with the learned potential PET-MAD (139 atoms): 1,059 s on 16 vCPUs (Intel Xeon).", "r²SCAN+rVV10 single point on a slab in our DFT code, with a search for lower electronic states, 2 runs (136 to 139 atoms): 219 to 356 s each on 16 vCPUs (AMD EPYC).", "optB88-vdW single point on a slab in our DFT code, with a search for lower electronic states, 2 runs (136 to 139 atoms): 66 to 160 s each on 16 vCPUs (AMD EPYC, Intel Xeon).", "RPBE single point on a slab in our DFT code, with a search for lower electronic states, 2 runs (136 to 139 atoms): 96 to 152 s each on 16 vCPUs (AMD EPYC, Intel Xeon).", "rev-vdW-DF2 force constants of an adsorbate by finite differences in our DFT code (139 atoms): 822 s on 16 vCPUs (Intel Xeon)."]}